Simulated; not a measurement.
{"formula": "Fe5B3", "space_group": "I4/mcm", "property": "surface energy and work function", "of": {"face": "(1 1 0)", "terminations": ["half a plane of B, with 2 Fe at 0.40 Å beneath it as cut", "half a plane of B, with Fe4B2 at 0.90 Å beneath it as cut"]}, "method": {"name": "r²SCAN on a slab", "program": "dft", "known_error": "In our r²SCAN tests on four faces of Fe and Ni, work functions were 0.25 to 1.0 eV too low, and Fe's mean surface energy matched measurement; other magnets' are untested."}, "notes": ["The slab was started in the crystal's magnetic order, and no other was tried at the face.", "The surface stress is rough: in our test on one face of a metal, it went from 0.8 to 1.9 N/m with the mesh and the thickness.", "The moments are sizes, for each element's outermost atoms, however deep those lie. Each is within a sphere whose radius is about 0.4 of its atom's shortest bond, so a change in that bond at the face changes the value by that alone.", "The cut leaves half of one plane on each side, and a face that ends in a whole plane can have very different values.", "The cut breaks 47.7 Fe–Fe (2.47 to 2.82 Å), 37.1 Fe–B (2.15 to 2.24 Å) and 1.3 B–B (1.80 Å) bonds per nm², for the two new faces together.", "The slab's two sides differ, so its energy and stress are their means, and any pair of numbers is in the order of the terminations.", "The slab is bare and stoichiometric. A learned potential (PET-OMat) chose its cut and starting positions, from which r²SCAN relaxed it, with its middle held. A reconstruction may have been missed, and no other thickness was tried.", "The remaining notes are on the crystal's structure and ground state.", "r²SCAN puts the magnetic metals Cr, Fe and Co too low in energy beside many of their compounds, so one that has been made can seem unstable, most of all where that element is among its competing phases.", "r²SCAN can give a metal moments that are too large, or that the real one lacks, and can choose the wrong order."], "values": {"mean_surface_energy_J_per_m2": 2.9, "work_function_eV": [4.37, 4.8], "mean_tensile_surface_stress_averaged_over_directions_N_per_m": 3.4, "outer_atoms_move_out_from_slab_middle_A": [{"B": -0.25}, {"B": -0.16}], "moment_within_spheres_of_topmost_atoms_μB": [{"Fe": 2.7}, {"Fe": 2.48}], "their_moment_within_spheres_in_the_crystal_μB": [{"Fe": 2.4}, {"Fe": 2.4}]}, "structure": {"cell": {"a": 5.377, "c": 9.922}, "sites": [["Fe", "4c", 0, 0, 0], ["Fe", "16l", 0.1705, 0.6705, 0.1466], ["B", "4a", 0, 0, 0.25], ["B", "8h", 0.3819, 0.8819, 0]], "relaxed_in": "r²SCAN", "starting_structure": "a calculated one, made by putting other elements into a structure from the Materials Project or the Crystallography Open Database and relaxing it with the learned potential PET-OMat", "slab": {"atoms": 96, "thickness_A": 11.4, "surface_cell": {"a": 6.25, "b": 12.44, "gamma": 104.0}}}, "ground_state": {"method": "r²SCAN", "program": "dft", "energy_above_hull_meV_per_atom": 12, "magnetic_order": "ferromagnetic"}, "notes_on_the_results": {"notes": ["Another cut of this face gives 2.83 J/m², as the mean of its two sides."]}, "run_times": {"this_property": ["The learned potential PET-OMat, first guess at the structure, which DFT may not use (16 atoms): 10 s on 4 vCPUs (AMD EPYC).", "The learned potential PET-OMat, screening and relaxations of candidate slabs, 5 runs: from 40 s (at most 96 atoms, 1 face) to 3.1 min (at most 96 atoms, 12 faces) on 16 vCPUs (AMD EPYC), summing to 6.7 min.", "r²SCAN relaxation in a fixed cell (48 atoms, 49 k-points, spin-polarised, cell with vacuum, 5 steps): 6 s on one H100 GPU.", "r²SCAN relaxation in a fixed cell, 3 runs (spin-polarised, cell with vacuum): from 60 s (48 atoms, 36 k-points, 5 steps) to 10 min (96 atoms, 28 k-points, 7 steps) on 16 vCPUs (AMD EPYC), summing to 15 min.", "r²SCAN single point (48 atoms, 121 k-points, spin-polarised, cell with vacuum): 4.8 min on 4 vCPUs (Intel Xeon 6975P-C).", "r²SCAN single point, 4 runs (spin-polarised): from 66 s (16 atoms, 1,694 k-points) to 4.4 min (96 atoms, 64 k-points, cell with vacuum) on 16 vCPUs, summing to 11 min.", "r²SCAN single point, 3 runs (spin-polarised): from 4 s (16 atoms, 1,458 k-points) to 13 s (96 atoms, 55 k-points, cell with vacuum) on one H100 GPU, summing to 24 s.", "r²SCAN relaxation in a fixed cell, 2 runs (spin-polarised, cell with vacuum): 3.4 min (48 atoms, 42 k-points, 6 steps) and 6.0 min (96 atoms, 18 k-points, 5 steps) on 16 vCPUs (Intel Xeon).", "r²SCAN single point, 4 runs (spin-polarised): from 2.2 min (16 atoms, 1,386 k-points) to 8.2 min (96 atoms, 45 k-points, cell with vacuum) on 16 vCPUs (Intel Xeon), summing to 22 min.", "Together these used 17 vCPU-hours and 30 s of an H100.", "These runs were for 6 cuts of its faces together."]}}